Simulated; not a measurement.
{"subject": "MgZnO₂ with Mo on 6.25% of the Zn sites (1.3×10²¹ cm⁻³)", "series": ["Dopants on 6.25% of the Zn sites of MgZnO₂ (1.3×10²¹ cm⁻³)", "Mo on Zn in MgZnO₂"], "host": {"name": "MgZnO₂", "space_group": "Pmc2_1", "conventional_vectors_ang": {"a": [-3.265, 0.0, 0.0], "b": [0.0, 5.614, 0.0], "c": [0.0, 0.0, -5.153]}, "about": "Its lattice was relaxed beforehand in our DFT code, with r²SCAN. It's an ordered model of an alloy whose real crystals are usually disordered.", "conduction_edge_at": "Γ", "valence_edge_at": "Γ"}, "cell": {"about": "One neutral dopant in a periodic cell with the undoped lattice, so the dopants form an ordered array, all of them substitutional, with no pairs, clusters or compensating defects. It doesn't show whether so much can be dissolved, or how much of it would be active in a real sample. In particular, one neutral dopant can't form a negative DX centre by taking another's electron.", "formula": "Mg16Zn15O32Mo", "nearest_dopants_apart_ang": 10.0, "vectors_ang": [[6.529, 5.614, 5.153], [-6.529, -5.614, 5.153], [6.529, -5.614, -5.153]]}, "structure": {"method": "r²SCAN in VASP 6.6.1 (our patched build), on a k-mesh of 3×3×3, through Γ, with our own optimiser. PBEsol first relaxed 7 starts with no symmetry in a cell of 64 atoms: the dopant on its site, with its neighbours moved out or in, with a bond broken in either of two ways, and shaken. r²SCAN then relaxed the lowest few there, each with the symmetry that it nearly had, and the best once more with no symmetry and a bond stretched. That search was repeated in a cell of 32 atoms, where free electrons cost more, and its best form, if new, was tried too. A form with less symmetry is taken only if it's lower by about 0.03 eV. In r²SCAN, a dopant whose valence differs from the replaced atom's began with a moment, and unless one is given lost it, or was lower without it. A hybrid's own relaxation, which wasn't run, might trap a carrier that this leaves free.", "known_error": "The search can miss a lower form for a dopant with two or more spare electrons. ", "site": "Zn site, beside 4 O", "point_group": "1", "keeps_the_site's_symmetry": false, "dopant's_move_ang": 0.35, "bonds_ang": ["O 2.014", "O 2.072", "O 2.100", "O 2.291"], "moment_bohr_magnetons": 3.93, "the_replaced_atom's_bonds_ang": ["O 1.972", "O 1.983", "O 1.983", "O 1.991"], "atoms_near_the_dopant_ang": ["Mo 0.000 0.000 0.000", "O 1.434 -1.199 0.751", "O -0.369 0.070 -2.038", "O -0.425 1.996 0.496", "O -1.998 -0.967 0.568", "Zn 2.889 0.032 -0.064", "O -0.319 -0.004 3.042", "Mg 1.279 -0.897 -2.648", "Mg 1.295 2.792 -0.071", "Mg 1.342 -0.993 2.701", "Zn -0.364 1.911 2.518", "Mg 1.296 -2.955 -0.065", "Zn -0.355 1.956 -2.651", "Mg -1.981 -0.924 2.521", "Mg -1.985 -0.910 -2.608", "Mg -1.969 -2.823 -0.037", "Mg -2.057 2.834 -0.094", "O 2.935 1.914 0.563", "O 2.920 -0.009 -2.064", "Zn -3.598 -0.009 -0.041", "O 1.284 -2.775 -2.033", "O 1.289 2.857 -2.042", "O -0.358 -3.775 0.549", "O -1.980 -2.776 -2.007", "O -2.012 2.859 -2.060", "O -3.620 1.874 0.556", "O -3.614 -0.020 -2.032"], "other_forms": [{"energy_over_it_eV": 0.04, "site": "Zn site, beside 4 O", "point_group": "1", "keeps_the_site's_symmetry": false, "dopant's_move_ang": 0.38, "bonds_ang": ["O 2.000", "O 2.054", "O 2.072", "O 2.128"], "moment_bohr_magnetons": 3.01}, {"energy_over_it_eV": 0.09, "site": "Zn site, beside 4 O", "point_group": "m", "keeps_the_site's_symmetry": true, "dopant's_move_ang": 0.29, "bonds_ang": ["O 2.017", "O 2.059", "O 2.222", "O 2.222"], "moment_bohr_magnetons": 3.93}, {"energy_over_it_eV": 0.29, "site": "Zn site, beside 4 O", "point_group": "m", "keeps_the_site's_symmetry": true, "dopant's_move_ang": 0.35, "bonds_ang": ["O 1.970", "O 1.970", "O 2.060", "O 2.154"], "moment_bohr_magnetons": 1.03}], "notes": ["Another site or form lies close, and the other methods might prefer it."]}, "lattice_strain": {"method": "r²SCAN in VASP 6.6.1 (our patched build): the doped cell's stress, less the undoped cell's and corrected for the plane waves' cutoff and the forces left on its atoms, over the host's stiffness. This is the strain that would free the cell, to first order, averaged over the dopant's orientations. It includes the free carriers' own effect. The bands below are at the undoped lattice, and the gap's further change is the undoped host's under this strain, in r²SCAN.", "known_error": "Against measured lattices, for 17 dopants in Si, Ge, diamond, GaAs, GaSb and two oxides, the median error in the strain over the dopants' density was 0.25 Å³, or 9%, with every sign right, which passed our check. In those oxides, Nb's in SrTiO₃ was 1% too large, and Sn's in In₂O₃ 37% too small. It has no layered host. ", "mean_linear_strain_percent": 0.296, "by_axis_percent": {"along a": 0.208, "along b": 0.732, "along c": -0.053}, "linear_strain_over_the_dopants'_density_ang3": 2.23, "gap's_further_change_eV": -0.028}, "bands": {"method": "Each method is a self-consistent run in VASP 6.6.1 (our patched build) on the structure above, with a Gaussian smearing of 0.08 eV and no spin–orbit coupling. Our own script unfolds its orbitals by projecting them on the host's Bloch states. A doped cell's band edge is where most of the weight of the host's edge state has gone, so the dopant's own states may lie in the gap beyond it. Where the dopant splits degenerate states, an edge or valley is the mean of those that fold onto one k-point of the cell. Changes are from the same cell with no dopant, and an edge's own shift is against the mean potential at the cores of the host's atoms beyond the dopant's neighbours. A share on an atom is that of the weight within all the atoms' spheres. Carriers count as free where over half of their orbital (or 35%, if that gives a whole number of them) lies on the host's few states nearest the edge, or nearly all on its nearest dozen, and the edge itself holds some. Two filled orbitals that share one such state evenly count as one. The plane waves reach 430 eV, with the PAW files Mg_GW, Mo_sv, O_GW and Zn_GW. The undoped host's Fermi surface for that many carriers comes from fine k-meshes of its primitive cell, in the same method, at 0 K, and gives the rigid bands' values. The unfolded band's shift and slope at one pair of k-points then give the values with the dopant, and those with the same carriers in a uniform background in its place. Those points lie away from the array's Bragg planes, on HSE06's surface for the nearest of 0.5, 1, 2 or 3 carriers in the cell. An ordered array also slows an orbital just by mixing in the host's states that it folds nearby, as a random alloy wouldn't. So the slope is divided by that which the same mixture of up to 14 of the nearest would have in the rigid bands. The Fermi level and the edges keep the array's repulsion between those states, except among nearly level ones, whose mean is taken. The optical mass is ne²/ε₀ωp², with ωp unscreened, so a measured plasma edge lies lower by about √ε∞. It has no enhancement by phonons. None of these functionals has the carriers' dynamical screening, which narrows a real doped crystal's gap, and only the hybrid has part of their exchange. The absorption edge is the lowest vertical transition that the carriers don't block, whether or not it's allowed, with no excitons or band tails. The band that holds no carriers is taken to shift as its edge does. Levels are from the doped cell's valence edge, and their ranges are over the k-points that were run. The dopant's own are the states with over a quarter of their weight on it, within the energies that were looked at. For these levels, an edge that isn't well defined is taken as the undoped cell's, aligned by the potential at the cores, or, in a cell with no free carriers or partly filled band, as its lowest empty level, if that is higher.", "known_error": "The masses missed our check against measured plasma energies: for 10 pairs of host and dopant, HSE06's median error was 32%, and the meta-GGAs' 19 to 34%. In HSE06, Mo in In₂O₃ got no mass, and counts as a miss. P in Ge was within 1%, Sn in In₂O₃ about 10% too light, C in GaAs 45% too heavy, and Nb in SrTiO₃ 65% too light. Two labs' masses for Al in ZnO themselves differ by a factor of 1.8. The rise of the absorption edge, or of the Fermi level over the valence edge, missed our check: for 10 donors in oxides and GaN, HSE06's was always above the measured one, by a median of 0.24 eV, or 82%, and the meta-GGAs' by 0.23 to 0.29 eV. It had the right order in 39 of the 41 pairs of one lab's samples that differ by over 0.05 eV. The gap's narrowing by carriers missed our check: for Si in β-Ga₂O₃ and Zn in GaAs, HSE06 gave only about 12% of that inferred from measurements, and the meta-GGAs about 5%. Which of a dopant's carriers are bound, and its own levels, weren't checked against measurements, and one dopant in a cell can't be a mixture of charge states. Mo on 6.25% of In₂O₃'s In sites has no free electrons here in HSE06, though measured Mo-doped films have 2 to 5×10²⁰ cm⁻³. In our tests on F in ZnO and Al in Si, a cutoff of 620 eV with finer grids moved the meta-GGAs' change of gap, Fermi level and mass by at most 1%. For Al in 54 atoms of Si, a finer k-mesh moved HSE06's by 3%, 1% and under 1%. The array's shape matters. For 147 dopants in two shapes of cell, scaled to one concentration, r²SCAN's change of gap differed by a median of 0.012 eV (28% of it), and for one in ten by over 0.04 eV, or more than its own size. Between two shapes of cell, for 120 donors and acceptors in r²SCAN, the dopant's effect on the Fermi level differed by a median of 0.006 eV (2% of its depth), and for one in ten by over 0.04 eV (9%). Its effect on the mass differed by under 4% of the mass for nine in ten. ", "HSE06, a screened hybrid": {"k_mesh": "2×2×2, shifted off Γ", "spin": "It was started with a moment, and the array's moments are all parallel. An edge's level is the two spins' mean.", "outcome": "It gives no free carriers.", "moment_bohr_magnetons": {"cell": 4.0, "in_the_dopant's_sphere": 2.84, "in_its_neighbours'": 0.26}, "undoped_gap_eV": 3.844, "conduction_edge": {"note": "It isn't well defined, since the dopant spreads its weight over levels that lie well apart.", "split_in_the_majority_spin_between": [{"shift_eV": -0.804, "weight_percent": 35}, {"shift_eV": 0.4, "weight_percent": 57}]}, "valence_edge": {"shift_eV": -0.061, "weight_kept_percent": 90, "on_the_dopant_percent": 0.2, "minority_spin_over_majority_eV": 0.02}, "gap_between_the_cell's_filled_and_empty_bands_at_the_k_points_run_eV": 0.532, "conduction_band_at_the_level_that_one_electron_for_each_dopant_would_reach": {"slope_over_the_undoped_band's": 0.93, "with_only_the_seven_nearest_put_down_to_the_array": 0.92, "with_the_array's_own_slowing": 0.9, "weight_kept_percent": 90, "on_the_dopant_percent": 8.2, "mostly_in_its_shell": "d", "on_the_replaced_atom_when_undoped_percent": 1.9}, "impurity_bands_in_the_gap": [{"spin": "majority", "mean_eV": 2.22, "range_eV": [2.13, 2.31], "filled_percent": 100, "on_the_dopant_percent": 80, "on_its_neighbours_percent": 15, "can_hold_electrons": 2}, {"spin": "majority", "mean_eV": 3.27, "range_eV": [3.1, 3.4], "filled_percent": 100, "on_the_dopant_percent": 66, "on_its_neighbours_percent": 20, "can_hold_electrons": 2}], "dopant's_own_levels": [{"shell": "d", "lies": "in the gap", "spin": "majority", "mean_eV": 2.22, "range_eV": [2.13, 2.31], "filled_percent": 100, "on_the_dopant_percent": 80}, {"shell": "d", "lies": "in the gap", "spin": "majority", "mean_eV": 3.27, "range_eV": [3.18, 3.4], "filled_percent": 100, "on_the_dopant_percent": 66}, {"shell": "d", "lies": "in the conduction band", "spin": "majority", "mean_eV": 5.67, "range_eV": [5.65, 5.7], "filled_percent": 0, "on_the_dopant_percent": 62}, {"shell": "d", "lies": "in the conduction band", "spin": "minority", "mean_eV": 6.73, "range_eV": [6.19, 7.15], "filled_percent": 0, "on_the_dopant_percent": 63}], "energies_looked_at_eV": [-1.2, 7.4]}, "r²SCAN, a meta-GGA": {"k_mesh": "3×3×3, through Γ", "spin": "It was started with a moment, and the array's moments are all parallel. An edge's level is the two spins' mean.", "outcome": "States that aren't host-like lie at the Fermi level and pin it, so each dopant gives about 0.13 free electrons to the host's conduction band, or 1.7×10²⁰ cm⁻³. That is our estimate of what the band holds once it has one Fermi level with those states, whose own levels are held fixed. The run's coarse k-mesh counts 0.07. It's more sensitive still to the dopant's bonds, which are r²SCAN's in every method. ", "moment_bohr_magnetons": {"cell": 3.93, "in_the_dopant's_sphere": 2.74, "in_its_neighbours'": 0.29}, "undoped_gap_eV": 2.658, "conduction_edge": {"shift_eV": -0.162, "weight_kept_percent": 63, "on_the_dopant_percent": 17.0, "split_in_the_majority_spin_between": [{"shift_eV": -0.35, "weight_percent": 63}, {"shift_eV": 0.588, "weight_percent": 29}], "minority_spin_over_majority_eV": 0.375}, "valence_edge": {"shift_eV": -0.055, "weight_kept_percent": 89, "on_the_dopant_percent": 0.2, "minority_spin_over_majority_eV": 0.015}, "conduction_band_at_the_level_that_one_electron_for_each_dopant_would_reach": {"slope_over_the_undoped_band's": 0.87, "with_only_the_seven_nearest_put_down_to_the_array": 0.87, "with_the_array's_own_slowing": 0.84, "weight_kept_percent": 83, "on_the_dopant_percent": 14.0, "mostly_in_its_shell": "d", "on_the_replaced_atom_when_undoped_percent": 1.9}, "impurity_bands_in_the_gap": [{"spin": "majority", "mean_eV": 1.96, "range_eV": [1.87, 2.05], "filled_percent": 100, "on_the_dopant_percent": 79, "on_its_neighbours_percent": 15, "can_hold_electrons": 2}], "dopant's_own_levels": [{"shell": "d", "lies": "in the gap", "spin": "majority", "mean_eV": 1.96, "range_eV": [1.87, 2.05], "filled_percent": 100, "on_the_dopant_percent": 79}, {"shell": "d", "lies": "in the conduction band", "spin": "majority", "mean_eV": 2.83, "range_eV": [2.36, 2.96], "filled_percent": 98, "on_the_dopant_percent": 64}, {"shell": "d", "lies": "in the conduction band", "spin": "majority", "mean_eV": 4.16, "range_eV": [3.95, 4.3], "filled_percent": 0, "on_the_dopant_percent": 61}, {"shell": "d", "lies": "in the conduction band", "spin": "minority", "mean_eV": 5.17, "range_eV": [4.73, 5.91], "filled_percent": 0, "on_the_dopant_percent": 65}], "energies_looked_at_eV": [-1.2, 6.1], "notes": ["The sampled k-points lie too far beyond this Fermi surface to give a mass with the dopant."]}, "TASK, a meta-GGA made for band gaps": {"k_mesh": "3×3×3, through Γ", "spin": "It was started with a moment, and the array's moments are all parallel. An edge's level is the two spins' mean.", "outcome": "It gives no free carriers.", "moment_bohr_magnetons": {"cell": 4.0, "in_the_dopant's_sphere": 2.97, "in_its_neighbours'": 0.16}, "undoped_gap_eV": 3.779, "conduction_edge": {"note": "It isn't well defined, since the dopant spreads its weight over levels that lie well apart.", "split_in_the_majority_spin_between": [{"shift_eV": -1.03, "weight_percent": 20}, {"shift_eV": 0.224, "weight_percent": 68}]}, "valence_edge": {"shift_eV": -0.052, "weight_kept_percent": 90, "on_the_dopant_percent": 0.2, "minority_spin_over_majority_eV": 0.014}, "gap_between_the_cell's_filled_and_empty_bands_at_the_k_points_run_eV": 0.679, "conduction_band_at_the_level_that_one_electron_for_each_dopant_would_reach": {"slope_over_the_undoped_band's": 0.93, "with_only_the_seven_nearest_put_down_to_the_array": 0.92, "with_the_array's_own_slowing": 0.9, "weight_kept_percent": 89, "on_the_dopant_percent": 8.9, "mostly_in_its_shell": "d", "on_the_replaced_atom_when_undoped_percent": 2.1}, "impurity_bands_in_the_gap": [{"spin": "majority", "mean_eV": 2.05, "range_eV": [2.05, 2.05], "filled_percent": 100, "on_the_dopant_percent": 80, "on_its_neighbours_percent": 16, "can_hold_electrons": 1}, {"spin": "majority", "mean_eV": 2.31, "range_eV": [2.3, 2.32], "filled_percent": 100, "on_the_dopant_percent": 77, "on_its_neighbours_percent": 16, "can_hold_electrons": 1}, {"spin": "majority", "mean_eV": 2.87, "range_eV": [2.8, 2.89], "filled_percent": 100, "on_the_dopant_percent": 60, "on_its_neighbours_percent": 22, "can_hold_electrons": 1}, {"spin": "majority", "mean_eV": 3.21, "range_eV": [3.17, 3.22], "filled_percent": 100, "on_the_dopant_percent": 72, "on_its_neighbours_percent": 21, "can_hold_electrons": 1}], "dopant's_own_levels": [{"shell": "d", "lies": "in the gap", "spin": "majority", "mean_eV": 2.05, "range_eV": [2.05, 2.05], "filled_percent": 100, "on_the_dopant_percent": 80}, {"shell": "d", "lies": "in the gap", "spin": "majority", "mean_eV": 2.31, "range_eV": [2.3, 2.32], "filled_percent": 100, "on_the_dopant_percent": 77}, {"shell": "d", "lies": "in the gap", "spin": "majority", "mean_eV": 2.87, "range_eV": [2.8, 2.89], "filled_percent": 100, "on_the_dopant_percent": 60}, {"shell": "d", "lies": "in the gap", "spin": "majority", "mean_eV": 3.21, "range_eV": [3.17, 3.22], "filled_percent": 100, "on_the_dopant_percent": 72}, {"shell": "d", "lies": "in the conduction band", "spin": "majority", "mean_eV": 4.54, "range_eV": [4.4, 4.67], "filled_percent": 0, "on_the_dopant_percent": 61}, {"shell": "d", "lies": "in the conduction band", "spin": "minority", "mean_eV": 6.48, "range_eV": [6.09, 7.16], "filled_percent": 0, "on_the_dopant_percent": 64}], "energies_looked_at_eV": [-1.2, 7.4]}, "LAK, a meta-GGA made for gaps and bonding": {"k_mesh": "3×3×3, through Γ", "spin": "It was started with a moment, and the array's moments are all parallel. An edge's level is the two spins' mean.", "outcome": "The dopant mixes so strongly with the host's conduction band that its electrons are neither clearly free nor clearly bound, so they are given no number, Fermi level or mass.", "moment_bohr_magnetons": {"cell": 3.94, "in_the_dopant's_sphere": 2.79, "in_its_neighbours'": 0.32}, "undoped_gap_eV": 2.852, "conduction_edge": {"note": "It isn't well defined, since the dopant spreads its weight over levels that lie well apart.", "split_in_the_majority_spin_between": [{"shift_eV": -0.474, "weight_percent": 51}, {"shift_eV": 0.469, "weight_percent": 43}]}, "valence_edge": {"shift_eV": -0.055, "weight_kept_percent": 90, "on_the_dopant_percent": 0.2, "minority_spin_over_majority_eV": 0.015}, "gap_between_the_cell's_filled_and_empty_bands_at_the_k_points_run_eV": 0.027, "conduction_band_at_the_level_that_one_electron_for_each_dopant_would_reach": {"slope_over_the_undoped_band's": 0.88, "with_only_the_seven_nearest_put_down_to_the_array": 0.88, "with_the_array's_own_slowing": 0.86, "weight_kept_percent": 84, "on_the_dopant_percent": 13.0, "mostly_in_its_shell": "d", "on_the_replaced_atom_when_undoped_percent": 2.0}, "impurity_bands_in_the_gap": [{"spin": "majority", "mean_eV": 1.89, "range_eV": [1.8, 1.99], "filled_percent": 100, "on_the_dopant_percent": 79, "on_its_neighbours_percent": 16, "can_hold_electrons": 2}, {"spin": "majority", "mean_eV": 2.66, "range_eV": [2.43, 2.7], "filled_percent": 100, "on_the_dopant_percent": 56, "on_its_neighbours_percent": 20, "can_hold_electrons": 1}], "dopant's_own_levels": [{"shell": "d", "lies": "in the gap", "spin": "majority", "mean_eV": 1.89, "range_eV": [1.8, 1.99], "filled_percent": 100, "on_the_dopant_percent": 79}, {"shell": "d", "lies": "in the gap", "spin": "majority", "mean_eV": 2.8, "range_eV": [2.43, 2.92], "filled_percent": 98, "on_the_dopant_percent": 65}, {"shell": "d", "lies": "in the conduction band", "spin": "majority", "mean_eV": 4.34, "range_eV": [4.12, 4.48], "filled_percent": 0, "on_the_dopant_percent": 63}, {"shell": "d", "lies": "in the conduction band", "spin": "minority", "mean_eV": 5.43, "range_eV": [4.99, 6.14], "filled_percent": 0, "on_the_dopant_percent": 65}], "energies_looked_at_eV": [-1.2, 6.4]}}, "run_times": ["PBEsol relaxation of a doped cell in VASP, 14 runs (32 to 64 atoms): 81 to 1,485 s each on 8 vCPUs (AMD EPYC, Intel Xeon).", "r²SCAN relaxation of a doped cell in VASP, 10 runs (32 to 64 atoms): 1,320 to 8,642 s each on 32 vCPUs (AMD EPYC, Intel Xeon).", "r²SCAN bands of the doped cell in VASP (64 atoms): 899 s on 32 vCPUs (Intel Xeon).", "r²SCAN bands of the undoped cell in VASP (64 atoms): 362 s on 32 vCPUs (Intel Xeon).", "TASK bands of the doped cell in VASP (64 atoms): 1,320 s on 32 vCPUs (Intel Xeon).", "TASK bands of the undoped cell in VASP (64 atoms): 498 s on 32 vCPUs (AMD EPYC).", "LAK bands of the doped cell in VASP (64 atoms): 1,277 s on 32 vCPUs (Intel Xeon).", "LAK bands of the undoped cell in VASP (64 atoms): 369 s on 32 vCPUs (AMD EPYC).", "HSE06 bands of the doped cell in VASP (64 atoms): 6,044 s on 32 vCPUs (Intel Xeon).", "HSE06 bands of the undoped cell in VASP (64 atoms): 3,772 s on 32 vCPUs (Intel Xeon).", "r²SCAN stress of the doped cell in VASP (64 atoms): 1,251 s on 32 vCPUs (Intel Xeon).", "r²SCAN stress of the undoped cell in VASP (64 atoms): 757 s on 16 vCPUs (AMD EPYC)."]}